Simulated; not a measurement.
{"formula": "SrGa2O4", "space_group": "P2_1", "property": "point defect", "of": {"defect": "interstitial H"}, "method": {"name": "HSE06 supercell at one k-point, with the atoms held where r²SCAN left them after a search in PBEsol, and corrected for its size", "program": "VASP 6.6.1, with our DFT code for the band gap and the permittivities, and pydefect 0.10.1 for the correction", "known_error": "Hydrogen's levels were 0.09 eV from measured ones on average in eight semiconductors, though in wide gaps it came out deep where a shallow state is also seen."}, "notes": ["Charges from +1 to −1 were calculated, in a supercell of 56 atoms whose images lie 9.7 Å apart. There, at one mean-value k-point, away from Γ, VASP relaxed eleven defect structures with PBEsol, and then, with r²SCAN, the best at each charge that the defect held. A relaxation stops, often at its first step in the second functional, once it is predicted to gain under 4 meV more in the first or 8 meV in the second, and that gain is counted. One that runs out of steps may have up to 50 meV left. The size correction (after Kumagai and Oba) uses a static permittivity of 7.8 to 11.1 by axis.", "Only its likeliest places were calculated, so a lower one may have been missed. Only the nearest neighbours are listed, so longer bonds may be left out.", "The remaining notes are on the crystal's structure and ground state.", "The gap in r²SCAN is typically 20 to 30% too narrow, by our tests."], "caution": "Some of these results are doubtful; see the notes after them.", "values": {"host_band_gap_eV": 4.81, "stable_charges": [1, -1], "transition_levels": [{"charges": "+1/-1", "above_valence_band_eV": 4.13, "below_conduction_band_eV": 0.68}]}, "structure": {"cell": {"a": 5.316, "b": 8.984, "c": 8.496, "beta": 93.77}, "sites": [["Sr", "2a", 0.1964, 0, 0.0361], ["Sr", "2a", 0.2459, 0.008, 0.49], ["Ga", "2a", 0.1927, 0.6756, 0.3242], ["Ga", "2a", 0.2239, 0.6726, 0.7159], ["Ga", "2a", 0.2694, 0.3449, 0.2024], ["Ga", "2a", 0.2942, 0.333, 0.8094], ["O", "2a", 0.0627, 0.7931, 0.852], ["O", "2a", 0.0894, 0.4841, 0.7298], ["O", "2a", 0.0961, 0.7361, 0.5201], ["O", "2a", 0.1165, 0.1568, 0.7898], ["O", "2a", 0.3419, 0.4925, 0.3469], ["O", "2a", 0.3694, 0.4075, 0.0103], ["O", "2a", 0.3944, 0.8293, 0.2699], ["O", "2a", 0.4293, 0.1685, 0.2643]], "relaxed_in": "r²SCAN", "starting_structure": "a guess, made by putting other elements into another crystal's structure, and relaxing or resizing it with learned potentials"}, "ground_state": {"method": "r²SCAN", "program": "our DFT code", "energy_above_hull_meV_per_atom": 7, "magnetic_order": "none"}, "notes_on_the_results": {"notes": ["VASP then ran HSE06 on four of the defect's structures and on the perfect cell, with the atoms held. Those are the states that were stable in r²SCAN or might become so, and the hybrid hasn't tested any other charge. The valence-band top is the perfect cell's highest level, moved by r²SCAN's step from its k-point to the true top, and the gap of 4.8 eV is HSE06's by our DFT code.", "As the Fermi level rises through the gap, the defect's charge goes from +1 to −1. (+1/−1) lies 4.13 eV above the valence-band top and 0.68 eV below the conduction-band bottom. It takes more than one electron at once (negative U), and there the charge 0 lies 0.62 eV higher by a hydrogen-like estimate.", "Counting from the valence-band top, the study from r²SCAN's energies, in the same gap, has (+1/−1) at 3.97 eV.", "At a charge of +1, it has 1 O at 1.02 Å. At a charge of −1, it has 1 Ga at 1.69 Å and 1 Sr at 2.37 Å.", "HSE06 often makes so wide a gap too narrow, by a few tenths of an eV or, in the widest, by over 2 eV, so levels may lie further from one edge or both than is given, and one just inside the true gap may be missed.", "The remaining notes are on the crystal's structure and ground state.", "The crystal lies 7 meV per atom above another structure of this formula, one from the Materials Project in space group P2_1/c."]}, "run_times": {"this_property": ["Our DFT code, r²SCAN single point (28 atoms, 24 k-points): 35 s on 4 vCPUs (Intel Xeon).", "Our DFT code, HSE06 single point (28 atoms, 16 k-points): 3.2 min on 16 vCPUs (Intel Xeon).", "Our DFT code, r²SCAN single point with band energies (28 atoms, 54 k-points, bands at 4 k-points): 11 s on 16 vCPUs (AMD EPYC).", "Our DFT code, r²SCAN DFPT Γ-point phonons, permittivity and Born charges with their ground state (28 atoms, 24 k-points, further k-points of its own for the field's response): 6.7 min on 16 vCPUs (Intel Xeon).", "pydefect, finite-size charge corrections, 16 runs: 2 to 3 s each on 4 vCPUs, summing to 36 s.", "Its runs, timed or not, include those on the perfect crystal, and the semilocal search for the defect's structures."]}}